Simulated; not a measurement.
{"formula": "SrMg2Pt", "space_group": "Cmcm", "property": "surface energy and work function", "of": {"face": "(0 0 1)", "termination": "Mg, with SrPt at 1.53 Å beneath it as cut"}, "method": {"name": "r²SCAN on a slab", "program": "dft", "known_error": "In our r²SCAN tests, work functions were 0.2 eV too low on average and up to 0.7 (37 faces of 16 crystals), and five elements' mean surface energies within 21% of measurement; compounds' are untested."}, "notes": ["The surface stress is rough: in our test on one face of a metal, it went from 0.8 to 1.9 N/m with the mesh and the thickness.", "The cut breaks 16.3 Sr–Mg (3.60 Å), 8.2 Mg–Mg (2.99 Å) and 8.2 Mg–Pt (2.77 Å) bonds per nm², for the two new faces together.", "The slab is bare and stoichiometric. A learned potential (PET-OMat) chose its cut and starting positions, from which r²SCAN relaxed it. A reconstruction may have been missed, and no other thickness was tried.", "The values leave out spin–orbit coupling."], "structure": {"cell": {"a": 4.338, "b": 11.295, "c": 8.131}, "sites": [["Sr", "4c", 0, 0.0515, 0.25], ["Mg", "8f", 0, 0.3297, 0.0617], ["Pt", "4c", 0, 0.7691, 0.25]], "relaxed_in": "r²SCAN", "starting_structure": "a calculated one from the Materials Cloud three-dimensional crystals database, as copied in the data set Massive Atomic Diversity", "slab": {"atoms": 16, "thickness_A": 16.3, "surface_cell": {"a": 4.34, "b": 6.05, "gamma": 69.0}}}, "values": {"surface_energy_J_per_m2": 0.75, "work_function_eV": 3.24, "tensile_surface_stress_averaged_over_directions_N_per_m": 0.8, "outer_atoms_move_out_from_slab_middle_A": {"Mg": -0.1}}, "ground_state": {"method": "r²SCAN", "program": "dft", "energy_above_hull_meV_per_atom": 0, "magnetic_order": "none"}, "run_times": {"this_property": ["The learned potential PET-OMat, first guess at the structure, which DFT may not use (8 atoms): 14 s on 4 vCPUs (Intel Xeon).", "The learned potential PET-OMat, screening and relaxations of candidate slabs, 3 runs (at most 112 atoms): from 30 s (1 face) to 2.6 min (13 faces) on 16 vCPUs (AMD EPYC), summing to 3.7 min.", "r²SCAN relaxation in a fixed cell, 3 runs (cell with vacuum, 4 steps): from 26 s (16 atoms, 81 k-points) to 54 s (40 atoms, 20 k-points) on 16 vCPUs (AMD EPYC), summing to 1.8 min.", "r²SCAN single point, 6 runs: from 8 s (8 atoms, 1,050 k-points) to 38 s (40 atoms, 35 k-points, cell with vacuum) on 16 vCPUs (AMD EPYC), summing to 2.3 min.", "Together these used 2.1 vCPU-hours.", "These runs were for 3 cuts of its faces together."]}}